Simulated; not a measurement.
{"formula": "FeF2", "space_group": "P2_1/c", "property": "the elastic constants, and the bulk, shear and Young's moduli", "method": {"name": "small strains, starting from the crystal as relaxed in PBEsol", "program": "our DFT code", "run_in": "PBEsol", "as_run": ["Our DFT code strained the relaxed crystal, in PBEsol."], "in_general": "The cell is strained slightly along each independent direction, its atoms are relaxed, and the elastic constants are read from the stresses, in the ground state's own method and magnetic order. The moduli are Hill's means for a dense polycrystal at 0 K. They say how a perfect crystal gives at first, and nothing of when it yields or breaks. Our DFT code, VASP or ABINIT gives the forces and stresses, and our own scripts fit the constants to them. Outside our DFT code they also relax the atoms, and they correct VASP's stress for its cutoff."}, "notes": ["Our DFT code strained the relaxed crystal, in PBEsol."], "caution": "Some of these results are doubtful; see the notes after them.", "values": {"bulk_modulus_in_GPa": 108, "shear_modulus_in_GPa": 39, "Young's_modulus_in_GPa": 103}, "structure": {"cell": {"a": 5.546, "b": 4.981, "c": 5.757, "beta": 119.9}, "sites": [["Fe", "4e", 0.2262, 0.0124, 0.0174], ["F", "4e", 0.1143, 0.7293, 0.7318], ["F", "4e", 0.3946, 0.2024, 0.8032]], "relaxed_in": "PBEsol", "starting_structure": "a measured one from the Crystallography Open Database"}, "notes_on_the_results": {"notes": ["Elastic constants in GPa (atoms relaxed under strains of about 1%, x along a and y in the plane of a and b): C₁₁ = 170, C₁₂ = 68.4, C₁₃ = 75.2, C₂₂ = 137, C₂₃ = 117, C₃₃ = 147, C₄₄ = 102, C₅₅ = 35.5, C₆₆ = 35.0, C₁₅ = −2.5, C₂₅ = −3.3, C₃₅ = −1.4, C₄₆ = −3.9.", "A polycrystal, by Hill's mean: bulk modulus 108 GPa, shear modulus 38.5 GPa, Young's modulus 103 GPa, Poisson's ratio 0.34. The crystal is so anisotropic that the mean is only a rough guide, since Reuss's and Voigt's bounds put the shear modulus between 29.7 and 47.3 GPa."]}, "run_times": {"this_calculation": ["Our DFT code, PBEsol relaxation in a fixed cell for the elastic constants, 9 runs (24 atoms, 180 k-points, spin-polarised): from 75 s (1 step) to 13 min (15 steps) on 16 vCPUs, summing to 40 min.", "Our DFT code, PBEsol single point for the elastic constants (24 atoms, 180 k-points, spin-polarised): 71 s on 16 vCPUs (Intel Xeon).", "Together these used 11 vCPU-hours."]}}